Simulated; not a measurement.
{"step": "H in the O vacancy → the vacancy + H on a nearby anion, in a cell of charge +1", "site": "a vacancy of O", "place": "5.8 Å into the orthorhombic HfO₂ from interface 1, orthorhombic HfO₂(100) under amorphous SiO₂", "stack": "orthorhombic HfO₂(100) on amorphous SiO₂", "series": ["the reactions of one O vacancy (at O57, a vacancy of O) in a stack of orthorhombic HfO₂(100) on amorphous SiO₂, by the reagent", "the step H in the O vacancy → the vacancy + H on a nearby anion, in a cell of charge +1, at the O vacancy of orthorhombic HfO₂ in a stack of orthorhombic HfO₂(100) on amorphous SiO₂, by its depth at interface 1, orthorhombic HfO₂(100) under amorphous SiO₂", "H in the O vacancy → the vacancy + H on a nearby anion, in a cell of charge +1, at the vacancy that O57 leaves in a stack of orthorhombic HfO₂(100) on amorphous SiO₂, and in stacks of the same bonding, by the share of Zr among Hf and Zr"], "model": "The clean cell has 261 atoms and is 11.3 × 11.3 Å in the plane. It repeats 13 Å of orthorhombic HfO₂ and 13 Å of amorphous SiO₂, with no vacuum. The periodic stack has 13 Å of orthorhombic HfO₂(100), at its own lattice, and 13 Å of amorphous SiO₂, with two abrupt interfaces and no hydrogen. The crystal's longest axis is normal to the interfaces, so it is polarised along them, and not across them. The glass was melted and quenched between the crystal's faces, with springs to keep the crystal whole, on the learned potential NEP89, and then annealed on the learned potential PET-MAD, while a restraint kept the layers from polarising along the normal. This one was chosen from 8 that r²SCAN relaxed, by their energies, gaps, built-in fields and odd coordinations. r²SCAN aged it by keeping whichever of 210 local disturbances lowered it, and relaxed its atoms and its period. It is one model of many possible local structures.", "method": "Plane-wave PAW DFT in our DFT code, with waves that fade out about a cutoff of 510 eV and end at 561, the one k-point (¼, ¼, ¼) and 0.01 eV of Gaussian smearing. A model of springs sketched routes for this step, with its possible partners and the sides from which they meet. A learned potential followed those, and proposed 4 routes. The meta-GGA r²SCAN took a single point at each one's top, and relaxed the ends of the lowest 1, with all atoms free in a fixed lattice. It ran a climbing-image nudged elastic band of five inner images on 1 of them. The screened hybrid HSE06 then relaxed that route's ends and band again. The values in the double range-separated hybrid HISS are single points on HSE06's structures. A charge's periodic images are removed by this study's own solution of Komsa and Pasquarello's model for layered dielectrics. A band edge is the bulk's in the same functional, lined up by the potential in its layer. Every functional's start, top and end were solved with a search for lower electronic states. This is one step at one site of one model, and another mechanism can be lower. The energies have no vibrations, tunnelling or temperature.", "known_errors": "Against 10 measured activation energies of H₂'s reaction with dangling bonds and of the H's loss, with zero-point terms, HSE06 was 0.35 eV off on average (16% of their size). That missed our marks, but beat predicting no change between like cases. The others' mean misses were: HISS 0.36 eV (17%), r²SCAN 0.39 eV (18%). At the Si and Ge of a channel, its barriers counted from H₂ in the gas were on average 0.33 eV too low (21%), and its energies to free an H atom 0.48 eV too high (18%). Some of the measured barriers count from H₂ dissolved in the oxide, which could move that first error by 0.1 eV (6%) either way. Those are all in Si, SiGe, SiC or SiO₂, and no other material's, passivant's or step's energy was checked. In 162 cases drawn at random, a wider search from another seed found a top over 0.1 eV lower in r²SCAN for 11, by up to 1.05 eV (65% of its barrier). In 124 cases, VASP's r²SCAN barrier on the same structures differed by 0.01 eV on average (0.9%).", "notes": ["In r²SCAN the end lies under 0.03 eV below the top, and so is hardly a minimum."], "conventions": "The reaction energy is the end's less the start's. Each is this route's own local minimum, with the reactants or the products side by side, and their lowest form can lie well under it. Atoms keep their numbers in the clean stack, but for added ones and the site's own H, which follow those, and z runs across the layers. Each near atom is given in one periodic image, so a bond may cross the cell's edge. An IAO charge is an atom's charge in our DFT code's intrinsic atomic orbitals. This thin cell's gap is wider than the bulk's, so it can hold a carrier on atoms that it would leave in a thick layer.", "bonds_in_HSE06": {"broken": ["Hf23–H262", "Hf27–H262"], "formed": ["O94–H262"]}, "barrier_eV": {"HSE06": 2.87, "HISS": 3.06, "r²SCAN": 2.95}, "reverse_barrier_eV": {"HSE06": 0.08, "HISS": 0.12, "r²SCAN": 0.02}, "reaction_energy_eV": {"HSE06": 2.79, "HISS": 2.95, "r²SCAN": 2.93}, "agreement_of_the_functionals": {"spread_of_the_barrier": "0.19 eV, or 7% of HSE06's barrier", "all_give_the_reaction_energy_one_sign": true}, "paths": {"HSE06": {"distance_along_it_angstrom": [0.0, 0.45, 0.86, 1.24, 1.7, 2.07, 2.38], "uncorrected_energy_eV": [0.0, 0.21, 0.79, 1.86, 2.87, 2.82, 2.79], "lengths_angstrom": {"Hf23–H262": [2.1, 2.02, 2.03, 2.16, 2.42, 2.52, 2.59], "Hf27–H262": [2.24, 2.53, 2.77, 2.98, 3.2, 3.52, 3.78], "Hf32–H262": [2.22, 2.09, 2.04, 2.01, 2.07, 2.23, 2.38], "O94–H262": [2.62, 2.34, 2.02, 1.63, 1.11, 1.0, 0.98]}}, "r²SCAN": {"distance_along_it_angstrom": [0.0, 0.45, 0.87, 1.38, 1.81, 1.92, 2.33], "uncorrected_energy_eV": [0.0, 0.21, 0.82, 2.31, 2.95, 2.95, 2.93], "lengths_angstrom": {"Hf23–H262": [2.09, 2.02, 2.02, 2.21, 2.45, 2.48, 2.58], "Hf27–H262": [2.25, 2.53, 2.82, 3.09, 3.34, 3.43, 3.78], "Hf32–H262": [2.22, 2.09, 2.02, 2.01, 2.11, 2.16, 2.37], "O94–H262": [2.62, 2.34, 2.03, 1.5, 1.06, 1.03, 0.98]}}}, "hydrogen's_vibrations_in_r²SCAN": {"moving_atoms_with_all_others_held": ["H262"], "harmonic_modes_per_cm": {"start": [773, 978, 1340], "top": [405, 1113, 2093], "end": [622, 865, 3287]}, "note": "The top's unstable mode needs atoms that are held here, so it isn't among these, and the top's zero-point term keeps a mode too many.", "zero_point_energy_to_add_eV": {"barrier": {"H": 0.032, "D": 0.023}, "reverse_barrier": {"H": -0.072, "D": -0.051}, "reaction_energy": {"H": 0.104, "D": 0.074}}}, "rates": {"about": "Estimates as (kT/h) exp(−barrier/kT), with any zero-point term above, and with no entropy or tunnelling. They are for atoms that already lie as at that end, so the supply of a reactant isn't in them. A barrier under 0.15 eV has none, nor has a path with no top between its ends, or an end that is held or that lies over a dip. The isotope ratio is from the harmonic partition functions of the modes above. An error of 0.1 eV is a factor of 18 at 125 °C, and of 6 at 400 °C.", "forward at 125 °C": {"log10_per_second": {"HSE06": -23.8, "HISS": -26.2, "r²SCAN": -24.8}, "spread_in_decades": 2.4, "rate_over_that_with_D_for_every_moving_H": 0.7}, "forward at 400 °C": {"log10_per_second": {"HSE06": -8.6, "HISS": -10.0, "r²SCAN": -9.2}, "spread_in_decades": 1.4, "rate_over_that_with_D_for_every_moving_H": 0.8}}, "electrons_in_HSE06": {"gap of orthorhombic HfO₂, eV": 6.03, "start": {"iao_charges": {"H262": -0.35, "Hf23": 1.52, "Hf32": 1.51, "Hf27": 1.51, "O94": -0.77}, "localised orbitals over the valence edge of orthorhombic HfO₂": [{"eV": 5.72, "spin": "both", "filling": 0.0, "largest_shares": {"Hf23": 0.14, "H262": 0.12, "Hf32": 0.09, "Hf27": 0.06}}]}, "top": {"iao_charges": {"H262": 0.18, "Hf23": 1.35, "Hf32": 1.36, "Hf27": 1.39, "O94": -0.77}, "localised orbitals over the valence edge of orthorhombic HfO₂": [{"eV": 2.87, "spin": "both", "filling": 1.0, "largest_shares": {"H262": 0.28, "Hf23": 0.13, "Hf27": 0.11, "Hf32": 0.09}}, {"eV": 5.73, "spin": "both", "filling": 0.0, "largest_shares": {"Hf23": 0.13, "Hf32": 0.11, "Hf27": 0.08, "H262": 0.05}}]}, "end": {"iao_charges": {"H262": 0.34, "Hf23": 1.32, "Hf32": 1.33, "Hf27": 1.33, "O94": -0.74}, "localised orbitals over the valence edge of orthorhombic HfO₂": [{"eV": 3.17, "spin": "both", "filling": 1.0, "largest_shares": {"Hf23": 0.19, "Hf27": 0.16, "Hf32": 0.16, "H262": 0.11}}, {"eV": 5.68, "spin": "both", "filling": 0.0, "largest_shares": {"Hf32": 0.14, "Hf23": 0.12, "Hf28": 0.08, "Hf27": 0.08}}]}}, "ends_in_HSE06": {"start": [{"atom": "H262", "bonds_angstrom": {"Hf23": 2.097, "Hf32": 2.222, "Hf27": 2.241}, "bond_angles_degrees": [105.7, 125.7, 127.7]}, {"atom": "Hf23", "bonds_angstrom": {"O62": 2.083, "H262": 2.097, "O70": 2.101, "O76": 2.11, "O52": 2.134, "O86": 2.141, "O73": 2.215}}, {"atom": "Hf32", "bonds_angstrom": {"O94": 1.992, "O107": 2.067, "O77": 2.128, "O90": 2.129, "O120": 2.187, "O66": 2.219, "H262": 2.222}}, {"atom": "Hf27", "bonds_angstrom": {"O54": 2.021, "O67": 2.088, "O69": 2.114, "O78": 2.134, "O81": 2.138, "O77": 2.191, "H262": 2.241}}, {"atom": "O94", "bonds_angstrom": {"Hf32": 1.992, "Hf38": 2.136, "Hf43": 2.196}, "bond_angles_degrees": [102.5, 123.7, 130.9]}], "end": [{"atom": "H262", "bonds_angstrom": {"O94": 0.977}}, {"atom": "Hf23", "bonds_angstrom": {"O62": 2.1, "O86": 2.107, "O52": 2.119, "O70": 2.144, "O76": 2.183, "O73": 2.295}}, {"atom": "Hf32", "bonds_angstrom": {"O77": 2.084, "O66": 2.107, "O107": 2.108, "O94": 2.126, "O90": 2.167, "O120": 2.182}}, {"atom": "Hf27", "bonds_angstrom": {"O54": 2.015, "O67": 2.134, "O69": 2.141, "O81": 2.151, "O77": 2.207, "O78": 2.213}}, {"atom": "O94", "bonds_angstrom": {"H262": 0.977, "Hf32": 2.126, "Hf43": 2.302, "Hf38": 2.304}, "bond_angles_degrees": [84.5, 92.3, 100.1, 114.6, 127.4, 128.0]}]}, "near_atoms_in_HSE06_angstrom": {"start": {"H262": [0.74, -0.29, -1.28], "O94": [0.07, 0.06, 1.22], "O73": [-1.33, 1.41, -0.6], "Hf32": [1.3, -1.36, 0.58], "Hf23": [-1.16, -0.16, -2.16], "Hf38": [0.06, 2.17, 0.88], "O90": [-0.39, -2.52, 0.01], "O70": [-2.51, -0.86, -0.7], "O81": [1.87, 1.99, -0.09], "O115": [-1.75, 1.65, 2.08], "Hf27": [2.53, 0.94, -1.83], "O77": [3.0, -0.78, -0.56], "Hf34": [-3.12, 0.9, 0.47], "Hf43": [-1.19, -0.13, 3.01], "O120": [2.76, -0.58, 2.01], "O105": [-2.91, -0.7, 1.84], "O128": [-0.98, -2.21, 2.63], "O52": [-0.96, -2.22, -2.66], "O147": [0.73, -0.16, 3.72], "O130": [1.36, 2.41, 2.53], "O66": [1.97, -3.07, -0.67], "O54": [1.28, 2.28, -2.69], "O86": [0.2, 0.01, -3.81], "O107": [1.65, -2.82, 2.01], "O69": [2.79, -0.69, -3.15]}, "top, those over 0.1 Å from the start": {"H262": [0.0, 0.0, 0.0], "O94": [0.06, 0.05, 1.1], "Hf32": [1.39, -1.45, 0.51], "Hf38": [0.05, 2.27, 0.87], "O90": [-0.37, -2.63, 0.07]}, "end, those over 0.1 Å from the start": {"H262": [-0.5, 0.0, 0.36], "Hf32": [1.4, -1.42, 0.46], "Hf23": [-1.05, -0.19, -2.16], "Hf38": [0.06, 2.29, 0.89], "O90": [-0.37, -2.61, 0.07], "O77": [3.09, -0.82, -0.6], "Hf43": [-1.27, -0.12, 3.1]}}, "in_a_second_code_eV": {"about": "r²SCAN single points on the same structures, over the start and uncorrected.", "VASP 6.6.1": {"top": 2.95, "end": 2.93}, "our DFT code": {"top": 2.95, "end": 2.93}}, "run_times": ["r²SCAN relaxation in our DFT code (261 atoms): 95 s on 16 vCPUs (AMD EPYC).", "r²SCAN single point with a search for lower states in our DFT code, 4 runs (261 atoms): 261 to 1,359 s each on 16 vCPUs (AMD EPYC, Intel Xeon, Intel Xeon 6975P-C, Intel Xeon Platinum 8488C).", "searches for saddles and their ends with a learned potential, and not DFT (261 atoms): 14 s on one shared H100.", "r²SCAN single point in our DFT code, 4 runs (261 atoms): 76 to 206 s each on 16 vCPUs (AMD EPYC, AMD EPYC 9755, AMD EPYC 9R45, Intel Xeon).", "r²SCAN relaxation of a reaction's end in our DFT code, 2 runs (261 atoms): 170 to 321 s each on 16 vCPUs (AMD EPYC, AMD EPYC 9755).", "r²SCAN elastic band in our DFT code (261 atoms): 929 s on 32 vCPUs (Intel Xeon).", "HSE06 relaxation in our DFT code (261 atoms): 481 s on 32 vCPUs (AMD EPYC).", "HSE06 single point with a search for lower states in our DFT code (261 atoms): 63 s on one H200.", "HSE06 relaxation of a reaction's end in our DFT code, 2 runs (261 atoms): 234 to 347 s each on 32 vCPUs (AMD EPYC, Intel Xeon).", "HSE06 elastic band in our DFT code (261 atoms): 3,874 s on 32 vCPUs (AMD EPYC).", "HSE06 single point with a search for lower states in our DFT code, 3 runs (261 atoms): 1,527 to 2,163 s each on 32 vCPUs (AMD EPYC, Intel Xeon).", "HISS single point with a search for lower states in our DFT code, 3 runs (261 atoms): 1,251 to 2,507 s each on 32 vCPUs (AMD EPYC, Intel Xeon).", "HISS single point with a search for lower states in our DFT code (261 atoms): 75 s on one H200.", "r²SCAN displacements of hydrogen in our DFT code, 3 runs (261 atoms): 281 to 666 s each on 16 vCPUs (AMD EPYC, Intel Xeon)."]}